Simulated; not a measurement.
{"formula": "MgPd4Zn2Ge", "space_group": "P4/mmm", "property": "plasma frequency and Fermi velocity", "method": {"name": "r²SCAN", "program": "The DFT code and BoltzTraP2 26.3.1", "known_error": "In our tests on 28 metals, its plasma frequencies missed the measured ones by 13% in the median and were mostly too high, most of all in the magnets Fe and FeSn, at 1.7 and 2.6 times the measured."}, "notes": ["BoltzTraP2 interpolated the bands from 2783 irreducible k-points. The sums over the Fermi surface are at 300 K, without spin–orbit coupling. The plasma frequency is Drude's, unscreened. All electrons are taken to have one mean free path λ, which isn't calculated. Correlations that make electrons heavier are left out."], "values": {"plasma_frequency_eV": 6.56, "rms_fermi_velocity_1e5_m_per_s": 8.07, "resistivity_times_mean_free_path_1e-16_ohm_m2": 9.52, "lowest_plasma_frequency_eV": 6.25, "highest_plasma_frequency_eV": 6.71, "resistivity_times_mean_free_path_along_best_axis_1e-16_ohm_m2": 9.07, "resistivity_times_mean_free_path_along_worst_axis_1e-16_ohm_m2": 10.6}, "structure": {"cell": {"a": 4.344, "c": 6.177}, "sites": [["Mg", "1a", 0, 0, 0], ["Pd", "4i", 0, 0.5, 0.2609], ["Zn", "1b", 0, 0, 0.5], ["Zn", "1c", 0.5, 0.5, 0], ["Ge", "1d", 0.5, 0.5, 0.5]], "relaxed_in": "r²SCAN", "starting_structure": "a calculated one from the Open Quantum Materials Database"}, "ground_state": {"method": "r²SCAN", "program": "dft", "energy_above_hull_meV_per_atom": 54, "magnetic_order": "none"}, "notes_on_the_results": {"notes": ["The plasma frequency is 6.71 eV in the ab plane and 6.25 along c, with a root mean square of 6.56. On their own k-mesh, these sums have 0.37 states per eV and atom at the Fermi level.", "The resistivity times λ is 9.07 × 10⁻¹⁶ Ω m² in the ab plane and 10.6 along c, with a harmonic mean of 9.52."]}, "run_times": {"this_property": ["r²SCAN single point with band energies, 2 runs (8 atoms, 392 k-points): 15 s (bands at 75 k-points) and 15 s (bands at 168 k-points) on 4 vCPUs (AMD EPYC).", "r²SCAN single point with band energies, 8 runs (8 atoms, 392 k-points): from 11 s (bands at 432 k-points) to 21 s (bands at 1,391 k-points) on 16 vCPUs (AMD EPYC), summing to 2.0 min.", "BoltzTraP2, band interpolation and Boltzmann transport, 5 runs (8 atoms, 6 bands): from 10 s (75 irreducible k-points) to 86 s (2,783 irreducible k-points) on 4 vCPUs (AMD EPYC), summing to 2.3 min.", "Together these used 43 vCPU-minutes."]}}